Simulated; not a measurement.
{"formula": "V2Co3Rh3", "space_group": "Pmmm", "property": "plasma frequency and Fermi velocity", "method": {"name": "r²SCAN", "program": "The DFT code and BoltzTraP2 26.3.1", "known_error": "In our tests on 28 metals, its plasma frequencies missed the measured ones by 13% in the median and were mostly too high, most of all in the magnets Fe and FeSn, at 1.7 and 2.6 times the measured."}, "notes": ["BoltzTraP2 interpolated the bands from 855 irreducible k-points. The sums over the Fermi surface are at 300 K, without spin–orbit coupling. The plasma frequency is Drude's, unscreened. All electrons are taken to have one mean free path λ, which isn't calculated. Correlations that make electrons heavier are left out.", "These are the figures of the magnetic order that is given, and can change much with that order.", "The remaining notes are on the crystal's structure and ground state.", "r²SCAN puts the magnetic metals Cr, Fe and Co too low in energy beside many of their compounds, so one that has been made can seem unstable, most of all where that element is among its competing phases.", "r²SCAN can give a metal moments that are too large, or that the real one lacks, and can choose the wrong order."], "structure": {"cell": {"a": 3.598, "b": 3.683, "c": 7.537}, "sites": [["V", "2q", 0, 0, 0.2453], ["Co", "1b", 0.5, 0, 0], ["Co", "1e", 0, 0.5, 0], ["Co", "1g", 0, 0.5, 0.5], ["Rh", "1d", 0.5, 0, 0.5], ["Rh", "2t", 0.5, 0.5, 0.2415]], "relaxed_in": "r²SCAN", "starting_structure": "a calculated one from the Alexandria database"}, "values": {"plasma_frequency_eV": 3.97, "rms_fermi_velocity_1e5_m_per_s": 3.44, "resistivity_times_mean_free_path_1e-16_ohm_m2": 11.8, "lowest_plasma_frequency_eV": 3.66, "highest_plasma_frequency_eV": 4.24, "resistivity_times_mean_free_path_along_best_axis_1e-16_ohm_m2": 10.9, "resistivity_times_mean_free_path_along_worst_axis_1e-16_ohm_m2": 13.3, "spin_polarisation_of_current_percent": -40}, "ground_state": {"method": "r²SCAN", "program": "dft", "energy_above_hull_meV_per_atom": 38, "magnetic_order": "ferrimagnetic"}, "notes_on_the_results": {"notes": ["The plasma frequency is 4.24 eV along b, 3.98 along a and 3.66 along c, with a root mean square of 3.97.", "The resistivity times λ is 10.9 × 10⁻¹⁶ Ω m² along b, 11.5 along a and 13.3 along c, with a harmonic mean of 11.8.", "The mean plasma frequency is 2.17 eV for the majority spin and 3.33 eV for the minority spin, which add in squares. In these sums the two spins have 0.08 and 0.56 states per eV and atom, with root-mean-square velocities of 5.41 and 3.08 × 10⁵ m/s. With one relaxation time, the current's spin polarisation is 40%, in favour of the minority spin."]}, "run_times": {"this_property": ["r²SCAN single point with band energies, 6 runs (8 atoms, 900 k-points, spin-polarised): from 22 s (bands at 320 k-points) to 31 s (bands at 427 k-points) on 16 vCPUs (AMD EPYC), summing to 2.7 min.", "BoltzTraP2, band interpolation and Boltzmann transport, 3 runs (8 atoms): from 7 s (23 bands, 144 irreducible k-points) to 10 s (24 bands, 855 irreducible k-points) on 4 vCPUs (Intel Xeon), summing to 26 s.", "Together these used 45 vCPU-minutes."]}}